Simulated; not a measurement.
{"formula": "RbAg2PSe4", "space_group": "I222", "property": "spin–orbit splittings at the band edges", "method": {"name": "r²SCAN with spin–orbit coupling", "program": "dft", "known_error": "In our tests on 11 semiconductors with no atom heavier than tellurium, r²SCAN's split-off energies were typically 5% under the measured ones (in Carrier and Wei, arXiv:cond-mat/0403409), while its gaps are usually too narrow, and its spin splittings have had only one test against measurement (Sakano et al., arXiv:1205.3005)."}, "notes": ["The bands, and so the gap, were made self-consistent with spin–orbit coupling, with no atom moved.", "Coordinates of k are in the reciprocal axes of the conventional cell.", "The remaining notes are on the crystal's structure and ground state.", "r²SCAN+rVV10 puts Cu's and Ag's filled d levels too high, so such a compound's gap is typically 0.6 to 1.1 eV too narrow, and can close."], "structure": {"cell": {"a": 6.875, "b": 7.267, "c": 8.43}, "sites": [["Rb", "2a", 0, 0, 0], ["Ag", "4j", 0, 0.5, 0.187], ["P", "2c", 0, 0, 0.5], ["Se", "8k", 0.1837, 0.1841, 0.3524]], "relaxed_in": "r²SCAN+rVV10", "starting_structure": "a calculated one from the Alexandria database"}, "values": {"r²SCAN_gap_without_the_coupling_eV": 0.73, "r²SCAN_gap_with_the_coupling_eV": 0.74, "valence_top_at": "zone-boundary point k = (0, 0, 1)", "conduction_bottom_at": "zone-boundary point k = (0, 0, 1)", "valence_spin_splitting_meV": 0, "valence_spin_splitting_coefficient_α_eV_Å": "under 0.05", "conduction_spin_splitting_meV": 0, "conduction_spin_splitting_coefficient_α_eV_Å": "under 0.05"}, "ground_state": {"method": "r²SCAN+rVV10", "program": "dft", "energy_above_hull_meV_per_atom": 13, "magnetic_order": "none"}, "notes_on_the_results": {"notes": ["Without the coupling, neither edge is a threefold level that lies clear of the other bands, so no split-off energy is given.", "Spins at the valence edge: the band's two branches lie within 1 meV of each other. Near the zone-boundary point k = (0, 0, 1) they have no splitting that is linear in k, or one with a coefficient under 0.05 eV Å. The fit gives about 0.030, which is too small to be resolved here.", "Spins at the conduction edge: the band's two branches lie within 1 meV of each other. Near the zone-boundary point k = (0, 0, 1) they have no splitting that is linear in k, or one with a coefficient under 0.05 eV Å. The fit gives about 0.005, which is too small to be resolved here."]}, "run_times": {"this_property": ["r²SCAN single point, 2 runs (8 atoms): 11 s (48 k-points) and 25 s (192 k-points) on 4 vCPUs (Intel Xeon).", "r²SCAN single point with band energies, 2 runs (8 atoms, 108 k-points): 15 s (bands at 4 k-points) and 42 s (bands at 95 k-points) on 4 vCPUs (Intel Xeon).", "r²SCAN+SOC single point with band energies (8 atoms, 4×4×4 k-mesh, with a search for the band edges over many further k-points): 37 s on 16 vCPUs (Intel Xeon).", "Together these used 16 vCPU-minutes."]}}